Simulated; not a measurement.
{"formula": "ZnS", "space_group": "P6_3mc", "property": "surface energy and band edges", "of": {"face": "(2 1 -3 0)", "termination": "ZnS, with ZnS at 0.42 Å beneath it as cut"}, "method": {"name": "r²SCAN on a slab, with HSE06 for the band edges that are marked so", "program": "dft", "known_error": "In our tests on ten faces, ionisation energies were on average 0.4 eV off in HSE06 and 0.8 in r²SCAN, and up to 1.1 and 1.7 too low (MgO), and seven faces' affinities 0.3 and 0.4 eV off on average, and up to 0.9 and 1.2; the surface energy is untested."}, "notes": ["The band edges are the crystal's own, and leave out the face's states in the gap.", "The cut breaks 10.6 Zn–S (2.33 Å) bonds per nm², for the two new faces together.", "The slab is bare and stoichiometric. A learned potential (PET-OMat) chose its cut and starting positions, from which r²SCAN relaxed it, with its middle held. A reconstruction may have been missed.", "The remaining notes are on the crystal's structure and ground state.", "The gap in r²SCAN is typically 20 to 30% too narrow, by our tests."], "caution": "Some of these results are doubtful; see the notes after them.", "structure": {"cell": {"a": 3.81, "c": 18.689}, "sites": [["Zn", "2a", 0, 0, 0], ["Zn", "2b", "1/3", "2/3", 0.1668], ["Zn", "2b", "1/3", "2/3", 0.8332], ["S", "2a", 0, 0, 0.1251], ["S", "2b", "1/3", "2/3", 0.2916], ["S", "2b", "1/3", "2/3", 0.9581]], "relaxed_in": "r²SCAN", "starting_structure": "a calculated one from the Materials Project", "slab": {"atoms": 168, "thickness_A": 17.5, "surface_cell": {"a": 10.08, "b": 18.69, "gamma": 90.0}}}, "values": {"surface_energy_J_per_m2": 0.68, "ionisation_energy_eV": 6.46, "electron_affinity_eV": 3.73, "ionisation_energy_hse06_eV": 6.91, "electron_affinity_hse06_eV": 3.51, "gap_at_face_eV": 1.66, "filled_surface_states_above_valence_top_eV": 1.06, "tensile_surface_stress_averaged_over_directions_N_per_m": 0.1, "outer_atoms_move_out_from_slab_middle_A": {"Zn": {"least": -0.76, "greatest": -0.36}, "S": 0.19}}, "measured": ["Measured on ZnS (phase not stated): electron affinity 3.8 eV.", "Measured on ZnS (phase not stated): electron affinity 3.9 eV (300 K).", "Measured on ZnS (zincblende, F-43m): electron affinity 3.9 eV.", "Measured on ZnS (phase not stated): ionisation energy 7.6 eV.", "Measured on ZnS (phase not stated): ionisation energy 7.5 eV."], "ground_state": {"method": "r²SCAN", "program": "dft", "energy_above_hull_meV_per_atom": 0, "magnetic_order": "none"}, "notes_on_the_results": {"notes": ["Relaxing moves Zn atoms by up to 1.0 Å, so the values are of a face that has rearranged, and may no longer end as it was cut.", "Another cut of this face gives 0.61 J/m²."]}, "run_times": {"this_property": ["The learned potential PET-OMat, first guess at the structure, which DFT may not use (12 atoms): 10 s on 4 vCPUs (AMD EPYC).", "The learned potential PET-OMat, screening and relaxations of candidate slabs, 3 runs (at most 128 atoms): from 59 s (1 face) to 4.7 min (13 faces) on 16 vCPUs, summing to 7.0 min.", "r²SCAN relaxation in a fixed cell, 10 runs (cell with vacuum): from 25 s (72 atoms, 3 k-points, 3 steps) to 2.1 min (168 atoms, 2 k-points, 6 steps) on 16 vCPUs, summing to 10 min.", "r²SCAN single point, 12 runs (cell with vacuum): from 25 s (108 atoms, 2 k-points) to 2.2 min (168 atoms, 4 k-points) on 16 vCPUs (AMD EPYC), summing to 13 min.", "r²SCAN single point, 7 runs: from 20 s (12 atoms, 80 k-points) to 42 s (12 atoms, 176 k-points) on 4 vCPUs, summing to 3.6 min.", "r²SCAN single point with band energies, 5 runs (cell with vacuum): from 1.9 min (72 atoms, 12 k-points, bands at 15 k-points) to 5.4 min (168 atoms, 4 k-points, bands at 9 k-points) on 16 vCPUs (AMD EPYC), summing to 17 min.", "r²SCAN single point with band energies (12 atoms, 72 k-points, bands at 1 k-point): 8 s on 4 vCPUs (AMD EPYC).", "HSE06 single point (12 atoms, 72 k-points): 17 s on 16 vCPUs (AMD EPYC).", "HSE06 single point, 3 runs (cell with vacuum): from 10 min (48 atoms, 5 k-points) to 26 min (48 atoms, 4 k-points) on 16 vCPUs, summing to 52 min.", "HSE06 single point, 2 runs (108 atoms, 2 k-points, cell with vacuum): 77 min to 1.7 h each on 32 vCPUs (Intel Xeon).", "Together these used 124 vCPU-hours.", "These runs were for 5 cuts of its faces together."]}}